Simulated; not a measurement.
{"formula": "Na3BaYb2BiSb2", "space_group": "Amm2", "property": "Bader charges", "method": {"name": "r²SCAN+rVV10, with Bader's analysis of the density", "program": "our DFT code", "known_error": "In our tests on over 100 crystals, our DFT code's and VASP's mean charges of an element differed by 0.01 e in the median, and by about 0.3 e at most, in perchlorates, where our DFT code's match a calculation with all the electrons."}, "notes": ["A Bader charge is not an oxidation state: in a salt it's usually smaller, and in an alloy it also counts how the atoms share the space.", "Our own script averages the atoms' charges, and gives any maximum of the density on a bond between two like atoms of a non-metal or metalloid to those atoms.", "Electrons between the atoms, as in an electride, count as an atom's unless the density has a maximum there.", "The values leave out spin–orbit coupling.", "The remaining notes are on the crystal's structure and ground state.", "r²SCAN binds trivalent Yb too weakly, by about 0.6 eV for each Yb atom beyond its usual error, and divalent YbCl₂ by 0.4, in our tests against measurement."], "caution": "The crystal's structure or ground state is in some doubt; see the notes after the results.", "values": {"mean_charges_e": {"Na": 0.77, "Ba": 1.19, "Yb": 1.31, "Bi": -2.06, "Sb": -2.03}, "mean_basin_volumes_Å3": {"Na": 10.0, "Ba": 30.7, "Yb": 22.3, "Bi": 60.2, "Sb": 53.7}}, "structure": {"cell": {"a": 4.807, "b": 14.34, "c": 7.918}, "sites": [["Na", "2a", 0, 0, 0], ["Na", "4d", 0, 0.1208, 0.3697], ["Ba", "2b", 0.5, 0, 0.6818], ["Yb", "4e", 0.5, 0.2093, 0.0452], ["Bi", "2b", 0.5, 0, 0.2302], ["Sb", "4d", 0, 0.177, 0.7553]], "relaxed_in": "r²SCAN+rVV10", "starting_structure": "a calculated one from the Open Quantum Materials Database"}, "ground_state": {"method": "r²SCAN+rVV10", "program": "our DFT code", "energy_above_hull_meV_per_atom": 56, "magnetic_order": "none"}, "notes_on_the_results": {"notes": ["The remaining notes are on the crystal's structure and ground state.", "r²SCAN puts ytterbium's filled 4f states too high, which often closes a gap. In that functional the crystal's electrons nearly fill whole bands, so the real one may well be a semiconductor.", "Spin–orbit coupling takes the ground state's density of states at the Fermi level from 0.26 to 1.71 per eV per atom. So large a change may come from a sharp peak, and is then unreliable."]}, "run_times": {"this_property": ["Our DFT code, r²SCAN+rVV10 single point with Bader charges (9 atoms, 320 k-points): 50 s on 16 vCPUs (Intel Xeon)."]}}